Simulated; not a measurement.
{"formula": "YScZn2Sn2", "space_group": "P6_3/mmc", "property": "electric field gradients and quadrupole couplings", "method": {"name": "r²SCAN", "program": "dft", "known_error": "In our tests on 74 crystals, 83 quadrupole couplings of various elements lay typically 10% from the measured ones, and within 25% four times in five, though small ones can be far off."}, "notes": ["The gradients are for atoms at rest. Vzz is the tensor's principal value of largest size. A coupling is the size of eQVzz/h, for the isotope's tabulated quadrupole moment Q (Stone, IAEA, INDC(NDS)-0833, 2021).", "Spin–orbit coupling is left out, which can move the gradients at and beside Sn. In our tests it moved some heavy elements' by next to nothing, and Bi's in Bi₂Se₃ by over half."], "caution": "Some of these results are doubtful; see the notes after them.", "structure": {"cell": {"a": 4.429, "c": 15.397}, "sites": [["Y", "2b", 0, 0, 0.25], ["Sc", "2a", 0, 0, 0], ["Zn", "4f", "1/3", "2/3", 0.1566], ["Sn", "4f", "1/3", "2/3", 0.6069]], "relaxed_in": "r²SCAN", "starting_structure": "a calculated one from the Open Quantum Materials Database"}, "values": {"sites": {"Y": {"Vzz_1e21_V_per_m2": 0.56, "asymmetry": 0.0}, "Sc": {"Vzz_1e21_V_per_m2": -0.38, "asymmetry": 0.0, "Vzz_axis": "along c", "isotope": "45Sc", "quadrupole_coupling_size_MHz": 2.04, "highest_NQR_line_MHz": 0.438}, "Zn": {"Vzz_1e21_V_per_m2": 1.74, "asymmetry": 0.0, "isotope": "67Zn", "quadrupole_coupling_size_MHz": 5.14, "highest_NQR_line_MHz": 1.54}, "Sn": {"Vzz_1e21_V_per_m2": -1.7, "asymmetry": 0.0}}}, "ground_state": {"method": "r²SCAN", "program": "dft", "energy_above_hull_meV_per_atom": 30, "magnetic_order": "none"}, "notes_on_the_results": {"notes": ["At Y, Zn and Sn, a coarser mesh of k-points may change the gradient by up to a quarter, or by 0.04 × 10²¹ V/m² where it is small.", "The remaining notes are on the crystal's structure and ground state.", "The crystal lies 30 meV per atom above another structure of this formula, one from OQMD in space group P6_3/mmc too but with its atoms arranged differently."]}, "run_times": {"this_property": ["r²SCAN single point with electric field gradients (12 atoms, 980 k-points): 12 s on 16 vCPUs (Intel Xeon).", "r²SCAN single point with electric field gradients (12 atoms, 484 k-points): 31 s on 4 vCPUs (Intel Xeon).", "Together these used 5.3 vCPU-minutes."]}}